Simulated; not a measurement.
{"formula": "Nb2W5Mo5", "space_group": "C2/m", "property": "optical response and colour of a metal", "method": {"name": "r²SCAN", "program": "dft", "known_error": "In our tests on 21 metals, its reflectance near 633 nm missed the measured one by 4 percentage points in the median, but by 19 to 28 in copper, TiN and AuAl₂, and in an earlier test by 38 in VN."}, "notes": ["The spectrum is that of independent particles, without local fields or spin–orbit coupling. The free electrons' damping isn't calculated, but taken as 0.1 eV. The transitions between bands are smeared by 0.1 eV, and their lifetimes, which would smooth peaks and dips, are left out.", "A reflectance is a flat surface's at normal incidence, and the colour is that of its mirror reflection in daylight. They and ε are means over polarisations. The film is free-standing and has that mean ε, and the sunlight is AM1.5G. The sphere is far smaller than the wavelength, and a value for a range is a mean over photon energy.", "The lowest plasmon is taken as the first energy at which ε₁ rises through zero with an ε₂ under 2, or under 5 if that zero is sharp. The strongest peak of energy loss can lie far higher. Over 8 eV ε₁ often grazes zero, so the plasmon can be many eV wide, and another zero could have counted. Its energy hasn't been tested against measurement."], "structure": {"cell": {"a": 9.546, "b": 4.495, "c": 9.532, "beta": 109.4}, "sites": [["Nb", "4i", 0.4167, 0, 0.7509], ["W", "2a", 0, 0, 0], ["W", "4i", 0.0858, 0, 0.7501], ["W", "4i", 0.1649, 0, 0.4985], ["Mo", "2d", 0, 0.5, 0.5], ["Mo", "4i", 0.251, 0, 0.2499], ["Mo", "4i", 0.3322, 0, 0.0013]], "relaxed_in": "r²SCAN", "starting_structure": "a calculated one from the Alexandria database"}, "values": {"unscreened_plasma_energy_of_free_electrons_eV": 6.88, "least_unscreened_plasma_energy_over_polarisations_eV": 6.73, "polarisation_of_plasmon_and_onset": "none, as they are those of the mean ε", "lowest_plasmon_eV": 10.85, "interband_onset_eV": null, "reflectance_percent": {"450 nm": 57, "550 nm": 56, "633 nm": 59, "650 nm": 60}, "permittivity_at_633_nm": {"ε1": -1.1, "ε2": 27}, "interband_ε2": {"0.5 eV": 44, "0.75 eV": 24, "1 eV": 28, "1.25 eV": 32, "1.5 eV": 31, "2 eV": 26, "3 eV": 23, "5 eV": 25}, "plasmonic_quality_−ε1/ε2_at_633_nm": 0.04, "colour_CIELAB": {"L*": 80, "a*": 2, "b*": 0, "C*": 2}, "sunlight_absorbed_by_an_opaque_piece_percent": 35, "daylight_through_a_10_nm_film_percent": 17, "width_of_hyperbolic_range_eV": 0.0, "absorption_of_a_small_sphere_in_water_um2_per_um3": {"400 to 700 nm": 10, "700 to 1350 nm": 4.2}, "mean_interband_ε2_from_800_to_2500_nm": 30}, "ground_state": {"method": "r²SCAN", "program": "dft", "energy_above_hull_meV_per_atom": 10, "magnetic_order": "none"}, "notes_on_the_results": {"notes": ["The free electrons' plasma energy is 6.88 eV (7.0 along b, 6.9 at 26° from a and 6.7 at 45° from c). The mean ε₁ first rises through zero at 2.12 eV, but with an ε₂ of 26 that is too damped to count as a plasmon. The lowest zero that is sharp, or has little loss, is the plasmon at 10.85 eV.", "Up to 8 eV, the mean ε₂ of the transitions between bands has local peaks of 32 at 1.4 eV and 25 at 5.0 eV. It is already over 1 at 0.3 eV, the lowest energy that is looked at, so no onset is given. A clear window, in which it stays under 1 just above the plasmon, is looked for only where the plasmon lies under 5 eV.", "The absorption of a small sphere of it in water has no strong, clear peak between 0.5 and 5 eV, but rises to 21 μm² per μm³ by 5 eV. The sphere's plasmon needs ε₁ near −3.5 and a small ε₂.", "From 3.31 eV to 3.40 eV, ε₁ is negative for one polarisation and positive for another. But to count as hyperbolic it has to be larger in size than ε₂ in both, and no such range is 0.05 eV wide. Within that stretch it comes nearest at 3.36 eV, where ε is −0.32 + 19i at 12° from c and 0.30 + 19i at 31° from a."]}, "run_times": {"this_property": ["r²SCAN single point with independent-particle optics (12 atoms, 300 k-points, 204 bands, k·p interpolation between the k-points): 2.2 min on 16 vCPUs (AMD EPYC)."]}}